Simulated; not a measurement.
{"formula": "BaMgAsF", "space_group": "P4/nmm", "property": "point defect", "of": {"defect": "Mg vacancy"}, "method": {"name": "HSE06 supercell at one k-point, with the atoms held where r²SCAN left them after a search in PBEsol, and corrected for its size", "program": "VASP 6.6.1, with our DFT code for the band gap and the permittivities, and pydefect 0.10.1 for the correction", "known_error": "This sort of defect wasn't checked systematically, but donors' levels deeper than 0.1 eV were 0.3 eV from measured ones on average, and anion vacancies' 0.5 eV; it binds localised holes less deeply than our study in r²SCAN, by up to 2 eV in the widest gaps."}, "notes": ["Charges from +4 to −2 were calculated, in a supercell of 48 atoms whose images lie 9.8 Å apart. There, at one mean-value k-point, away from Γ, VASP relaxed 25 defect structures with PBEsol, and then, with r²SCAN, the best at each charge that the defect held. A relaxation stops, often at its first step in the second functional, once it is predicted to gain under 4 meV more in the first or 8 meV in the second, and that gain is counted. One that runs out of steps may have up to 50 meV left. The size correction (after Kumagai and Oba) uses a static permittivity of 13.1 to 13.7 by axis.", "At a charge of 0 or above, the vacancy's holes can bond the anions around it in many ways. So further starting structures brought those anions together, or moved one towards the empty site. The most promising new structures, if any, were also relaxed in r²SCAN, and count where it finds them clearly lower. A still lower one isn't ruled out.", "The remaining notes are on the crystal's structure and ground state.", "The gap in r²SCAN is typically 20 to 30% too narrow, by our tests."], "caution": "Some of these results are doubtful; see the notes after them.", "values": {"host_band_gap_eV": 2.2, "stable_charges": null, "transition_levels": [{"charges": "+2/0", "above_valence_band_eV": null, "below_conduction_band_eV": null}, {"charges": "0/-2", "above_valence_band_eV": 0.55, "below_conduction_band_eV": 1.65}]}, "structure": {"origin_choice": 2, "cell": {"a": 4.397, "c": 9.608}, "sites": [["Ba", "2c", 0.25, 0.25, 0.346], ["Mg", "2a", 0.75, 0.25, 0], ["As", "2c", 0.25, 0.25, 0.8401], ["F", "2b", 0.75, 0.25, 0.5]], "relaxed_in": "r²SCAN", "starting_structure": "a calculated one, made by putting other elements into a structure from the Materials Project or the Crystallography Open Database and relaxing it with the learned potential PET-OMat"}, "ground_state": {"method": "r²SCAN", "program": "our DFT code", "energy_above_hull_meV_per_atom": 0, "magnetic_order": "none"}, "notes_on_the_results": {"notes": ["VASP then ran HSE06 on four of the defect's structures and on the perfect cell, with the atoms held. Those are the states that were stable in r²SCAN or might become so, and the hybrid hasn't tested any other charge. The valence-band top is the perfect cell's highest level, moved by r²SCAN's step from its k-point to the true top, and the gap of 2.2 eV is HSE06's by our DFT code.", "As the Fermi level rises through the gap, the defect's charge seems to go from +2 to 0, then −2. (+2/0) isn't settled: at a charge of +1, its electron might trap itself in so polar a crystal, and no distortion that would trap it was calculated. Whatever that state's energy, the charges +2 and 0 cross 0.43 eV above the valence-band top and 1.77 eV below the conduction-band bottom. The charge of 0 may not be stable at all, since the state at a charge of +1 may lie lower. (0/−2) lies 0.55 eV above the valence-band top and 1.65 eV below the conduction-band bottom. It takes more than one electron at once, but there the charge −1 lies 0.09 eV higher, so near that a negative U isn't shown.", "Counting from the valence-band top, the study from r²SCAN's energies, in the same gap, has (+2/−1) unsettled at 0.34 eV; (−1/−2) at 0.75 eV. That study's energy at a charge of −1 isn't plain r²SCAN's, whose self-interaction tends to spread a carrier. The trapped hole's energy is taken from its orbital, as calculated in the same structure without that carrier.", "At a charge of −2, its 4 nearest As (at first 2.68 Å away) move about 0.15 Å outwards, and its 4 nearest Mg (at first 3.11 Å away) move about 0.2 Å inwards. At a charge of 0, its 4 nearest As (at first 2.68 Å away) move by up to 0.3 Å outwards and 0.8 Å inwards, and its 4 nearest Mg (at first 3.11 Å away) move by up to 0.4 Å outwards and 0.2 Å inwards, and two As have formed a bond of 2.75 Å. At a charge of +2, one As atom nearby moves 2.5 Å, into the empty site, and then has 3 As at 2.63 to 2.81 Å and 3 Mg at 3.04 to 3.21 Å.", "With self-interaction taken out, the study in r²SCAN traps a hole 0.75 eV from the valence-band top, at a charge of −1. Methods can differ by half an eV or more on such a carrier, even on one structure.", "At a charge of +2 it has in effect become As on Mg's site beside a vacancy of As. No barrier to that change was calculated, so a plain vacancy may persist, with other levels. Only the nearest neighbours are listed, so longer bonds may be left out."]}, "run_times": {"this_property": ["Our DFT code, r²SCAN single point (8 atoms, 64 k-points): 8 s on 4 vCPUs (AMD EPYC).", "Our DFT code, HSE06 single point (8 atoms, 64 k-points): 23 s on 16 vCPUs (AMD EPYC).", "Our DFT code, r²SCAN single point with band energies (8 atoms, 147 k-points, bands at 4 k-points): 8 s on 4 vCPUs (AMD EPYC).", "Our DFT code, r²SCAN DFPT Γ-point phonons, permittivity and Born charges with their ground state (8 atoms, 72 k-points, further k-points of its own for the field's response): 32 s on 16 vCPUs (AMD EPYC).", "pydefect, finite-size charge corrections, 34 runs: 2 to 4 s each on 4 vCPUs, summing to 1.7 min.", "Its runs, timed or not, include those on the perfect crystal, and the semilocal search for the defect's structures."]}}